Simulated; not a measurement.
{"formula": "SrNiRu2O8", "space_group": "C2/m", "property": "band gap", "method": {"name": "HSE06, without phonons or spin–orbit coupling", "program": "dft", "known_error": "In our tests on 44 magnetic insulators of 3d metals, HSE06 missed the measured gap, mostly an edge of absorption, by 0.7 eV on average, and was usually too wide."}, "notes": ["Whether the gap is direct is judged in the zone of the magnetic cell, which is twice as large as the crystal's primitive cell and folds its bands.", "An atomic sphere holds only a third to three quarters of a 4d or 5d ion's spin.", "The remaining notes are on the crystal's structure and ground state.", "r²SCAN+U can choose the wrong magnetic order, or give one to a crystal that really has none."], "caution": "Some of these results are doubtful; see the notes after them.", "structure": {"cell": {"a": 8.348, "b": 5.755, "c": 7.321, "beta": 94.07}, "sites": [["Sr", "2a", 0, 0, 0], ["Ni", "2c", 0, 0, 0.5], ["Ru", "4i", 0.3792, 0, 0.7126], ["O", "4i", 0.2374, 0, 0.5249], ["O", "4i", 0.2962, 0, 0.9275], ["O", "8j", 0.0051, 0.2391, 0.2926]], "relaxed_in": "r²SCAN+U (U = 2.4 eV on Ni)", "starting_structure": "a calculated one from the Alexandria database"}, "values": {"band_gap_eV": 2.13, "gap_type": "direct", "least_direct_gap_eV": 2.13, "sizes_of_the_largest_moments_within_atomic_spheres_μB": {"Ni": 1.63, "Ru": 0.78, "O": 0.21}}, "ground_state": {"method": "r²SCAN+U", "program": "dft", "energy_above_hull_meV_per_atom": 102, "band_gap_eV": 0.86, "magnetic_order": "antiferromagnetic"}, "notes_on_the_results": {"notes": ["HSE06 can hold up moments and open a false gap in a compound of a 4d or 5d metal that is really a metal, as many ruthenates and molybdates are.", "The remaining notes are on the crystal's structure and ground state.", "The ground state leaves out spin–orbit coupling, which is strong on Ru, and can change or remove the moments, and with them the order and any gap."]}, "run_times": {"this_property": ["HSE06 single point with band energies (24 atoms, 30 k-points, bands at 7 k-points, spin-polarised): 1.8 min on 16 vCPUs (AMD EPYC)."]}}